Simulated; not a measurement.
{"formula": "Ba2NdNbO6", "space_group": "Fm-3m", "property": "relaxed structure and formation energy", "method": {"name": "r²SCAN", "program": "our DFT code", "known_error": "On compounds of trivalent lanthanides with 4f in the core in our tests, it missed measured volumes by 1.5% and five formation enthalpies by 0.1 eV per atom on average. Its competing phases and elements may have used one too. Put on one zero, their energies agreed within 0.13 meV per atom in nine of ten, but about one magnetic run in fifty ended in another state."}, "notes": ["A learned potential took the relaxation's first steps, and DFT finished it. No distortion of lower symmetry was looked for, except any that an order of spins or orbitals brings, so the crystal may be unstable against one.", "The hull is built from a list of measured and predicted phases of these elements, in the same method. Most of those were relaxed by a learned potential and then loosely by DFT, which in a few left the potential's cell as it was.", "The formation energy is relative to bcc Ba, double hcp Nd, bcc Nb and O₂ molecules.", "A real form can lie above another if it is made at high pressure or temperature. DFT can also misrank two forms, as r²SCAN puts rutile above anatase, and hcp Co above bcc.", "Nd is calculated as trivalent, with its 4f electrons held in the core, so their moment and levels are left out. Its PAW file is pslibrary's, regenerated with an added f projector that was set by agreement with VASP.", "Holding 4f in the core leaves false steps in formation energy from one lanthanide to the next. In our tests against measurement, and relative to La₂O₃, the sesquioxides in plain r²SCAN are bound too weakly by 0.4 eV for each Pr, 0.25 for Nd and 0.1 for Sm, and too strongly by up to 0.1 for Tb to Er and 0.2 for Tm. Gd's and Lu's, with 4f in the valence, are 0.15 and 0.2 too weak on that scale. The steps are smaller in alloys. The energy above the hull mostly cancels these steps. A frozen 4f shell overstates the lanthanides' contraction. In our r²SCAN tests against measured cells, insulators' volumes were typically 2% too large with Pr or Nd and 1 to 2% too small with Dy to Tm, against 0.5% too large with Y, La or Lu.", "The gap in r²SCAN is usually too narrow, but the 4f levels that are left out, above all Pr's and Tb's, can really lie inside a wide gap, and make the real one narrower still."], "values": {"formation_energy_eV_per_atom": -3.276, "energy_above_hull_meV_per_atom": 17, "band_gap_eV": 3.5, "gap_is_direct": true, "least_direct_gap_eV": 3.5, "density_g_per_cm3": 6.28, "volume_Å3_per_atom": 16.07, "magnetic_order_without_4f_moments": "none", "dimensions_of_bonding": 3, "is_polar": false, "nearest_neighbours_Å": {"Nb–O": 1.99, "Nd–O": 2.32, "Ba–O": 3.06}, "neighbours": {"Ba": "12 O at 3.06 Å [BaO₁₂ cuboctahedron]", "Nd": "6 O at 2.32 Å [NdO₆ octahedron]", "Nb": "6 O at 1.99 Å [NbO₆ octahedron]", "O": "1 Nb at 1.99 Å, 1 Nd at 2.32 Å and 4 Ba at 3.06 Å"}, "shortest_distances_of_other_pairs_Å": {"Ba–Nd": 3.74, "Ba–Nb": 3.74}, "lowest_mixture_of_other_formulas": [{"formula": "Ba4Nb2O9", "space_group": "P6_3/m", "share_of_atoms": 0.75, "formation_energy_eV_per_atom": -3.145, "structure_is_from": "the Materials Project"}, {"formula": "Nd2O3", "space_group": "Ia-3", "share_of_atoms": 0.25, "formation_energy_eV_per_atom": -3.616, "structure_is_from": "the Materials Project"}], "energy_above_that_mixture_meV_per_atom": -13}, "measured": ["Measured on Ba2NdNbO6 (C2/m): band gap 3.9 eV (nanostructure, UV-visible absorption).", "Measured: density 6.534 g/cm³.", "Measured on Ba2NdNbO6 (C2/m): volume 15.69 Å³/atom (diffraction)."], "structure": {"cell": {"a": 8.631}, "sites": [["Ba", "8c", 0.25, 0.25, 0.25], ["Nd", "4a", 0, 0, 0], ["Nb", "4b", 0.5, 0.5, 0.5], ["O", "24e", 0.2691, 0, 0]], "relaxed_in": "r²SCAN", "before_relaxation": {"source": "a calculated one from the Materials Project", "space_group": "Fm-3m", "cell": {"a": 8.719}, "sites": [["Ba", "8c", 0.25, 0.25, 0.25], ["Nd", "4a", 0, 0, 0], ["Nb", "4b", 0.5, 0.5, 0.5], ["O", "24e", 0.2678, 0, 0]]}}, "notes_on_the_results": {"notes": ["Through its 12 O, Ba shares faces with 6 Ba, 4 Nd and 4 Nb, and corners with 12 Ba. Through its 6 O, Nd shares faces with 8 Ba, and corners with 6 Nb. Through its 6 O, Nb shares faces with 8 Ba, and corners with 6 Nd.", "The crystal lies 17 meV per atom above another structure of this formula, a measured one (COD 1528499) in space group C2/m. That structure has a formation energy of −3.292 eV per atom and 15.9 Å³ per atom, and is listed with 10 atoms in its primitive cell. On its own mesh of k-points, that structure's gap is 3.6 eV in r²SCAN.", "The relaxed crystal is itself among the listed phases, one from the Materials Project, and the Materials Project or the COD lists a sample in its space group.", "No moments survive from a start with parallel spins.", "The band gap is direct, at Γ. The conduction bands are as low at X, to within 0.01 eV."]}, "run_times": {"relaxation_and_ground_state": ["The learned potential PET-OMat, first guess at the structure, which DFT may not use (10 atoms): 14 s on 4 vCPUs (Intel Xeon).", "Our DFT code, r²SCAN single point, 2 runs (10 atoms): 8 s (4×4×4 k-mesh, spin-polarised) and 10 s (6×6×6 k-mesh) on 4 vCPUs (AMD EPYC).", "Our DFT code, r²SCAN relaxation (10 atoms, 4×4×4 k-mesh, 4 steps): 10 s on 4 vCPUs (AMD EPYC).", "Our DFT code, r²SCAN single point with band energies, 2 runs (10 atoms, 4×4×4 k-mesh): 6 s (bands at 8 k-points) and 10 s (bands at 33 k-points) on 4 vCPUs (AMD EPYC).", "Together these used 3.9 vCPU-minutes."]}}